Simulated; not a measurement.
{"formula": "Ni5Pt2GaSi2", "space_group": "P4/mbm", "property": "plasma frequency and Fermi velocity", "method": {"name": "r²SCAN", "program": "The DFT code and BoltzTraP2 26.3.1", "known_error": "In our tests on 28 metals, its plasma frequencies missed the measured ones by 13% in the median and were mostly too high, most of all in the magnets Fe and FeSn, at 1.7 and 2.6 times the measured."}, "notes": ["BoltzTraP2 interpolated the bands from 567 irreducible k-points. The sums over the Fermi surface are at 300 K, without spin–orbit coupling. The plasma frequency is Drude's, unscreened. All electrons are taken to have one mean free path λ, which isn't calculated. Correlations that make electrons heavier are left out."], "values": {"plasma_frequency_eV": 2.25, "rms_fermi_velocity_1e5_m_per_s": 2.33, "resistivity_times_mean_free_path_1e-16_ohm_m2": 25.8, "lowest_plasma_frequency_eV": 1.86, "highest_plasma_frequency_eV": 2.86, "resistivity_times_mean_free_path_along_best_axis_1e-16_ohm_m2": 15.9, "resistivity_times_mean_free_path_along_worst_axis_1e-16_ohm_m2": 37.5}, "structure": {"cell": {"a": 8.245, "c": 3.561}, "sites": [["Ni", "2c", 0, 0.5, 0.5], ["Ni", "8j", 0.0728, 0.201, 0.5], ["Pt", "4g", 0.1696, 0.6696, 0], ["Ga", "2a", 0, 0, 0], ["Si", "4g", 0.3733, 0.8733, 0]], "relaxed_in": "r²SCAN", "starting_structure": "a calculated one from the Alexandria database"}, "ground_state": {"method": "r²SCAN", "program": "dft", "energy_above_hull_meV_per_atom": 82, "magnetic_order": "none"}, "notes_on_the_results": {"notes": ["The plasma frequency is 1.86 eV in the ab plane and 2.86 along c, with a root mean square of 2.25. On their own k-mesh, these sums have 0.43 states per eV and atom at the Fermi level.", "The resistivity times λ is 37.5 × 10⁻¹⁶ Ω m² in the ab plane and 15.9 along c, with a harmonic mean of 25.8."]}, "run_times": {"this_property": ["r²SCAN single point with band energies, 7 runs (20 atoms, 192 k-points): from 18 s (bands at 45 k-points) to 87 s (bands at 320 k-points) on 16 vCPUs, summing to 5.8 min.", "BoltzTraP2, band interpolation and Boltzmann transport, 4 runs (20 atoms, 9 bands): from 4 s (45 irreducible k-points) to 7 s (567 irreducible k-points) on 4 vCPUs (AMD EPYC), summing to 19 s.", "Together these used 95 vCPU-minutes."]}}